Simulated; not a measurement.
{"formula": "Li2CuPdO4", "space_group": "P2/m", "property": "band gap", "method": {"name": "HSE06, without phonons or spin–orbit coupling", "program": "dft", "known_error": "In our tests on nine magnetic oxides of copper, HSE06's gap was always wider than the measured one, by 1.4 eV on average."}, "notes": ["Whether the gap is direct is judged in the zone of the magnetic cell, which is 4 times as large as the crystal's primitive cell and folds its bands.", "The remaining notes are on the crystal's structure and ground state.", "r²SCAN binds monovalent Cu in oxides too weakly against divalent Cu and the metal, by about 0.1 eV for each Cu atom in our test against measurement. So it makes Cu₂O unstable against CuO and Cu, though the real one is stable.", "r²SCAN can choose the wrong magnetic order, or give one to a crystal that really has none."], "caution": "The crystal's structure or ground state is in some doubt; see the notes after the results.", "values": {"band_gap_eV": 2.18, "gap_type": "indirect", "least_direct_gap_eV": 2.42, "sizes_of_the_largest_moments_within_atomic_spheres_μB": {"Cu": 0.72, "O": 0.15}}, "structure": {"cell": {"a": 5.293, "b": 2.882, "c": 5.653, "beta": 118.64}, "sites": [["Li", "1a", 0, 0, 0], ["Li", "1h", 0.5, 0.5, 0.5], ["Cu", "1c", 0, 0, 0.5], ["Pd", "1e", 0.5, 0.5, 0], ["O", "2m", 0.4473, 0, 0.2202], ["O", "2n", 0.0682, 0.5, 0.7574]], "relaxed_in": "r²SCAN", "starting_structure": "a calculated one from the Alexandria database"}, "ground_state": {"method": "r²SCAN", "program": "dft", "energy_above_hull_meV_per_atom": 41, "band_gap_eV": 0.72, "magnetic_order": "antiferromagnetic"}, "notes_on_the_results": {"notes": ["The remaining notes are on the crystal's structure and ground state.", "A non-collinear magnetic order, of which none was calculated, is likely to be lower."]}, "run_times": {"this_property": ["HSE06 single point with band energies (32 atoms, 24 k-points, bands at 5 k-points, spin-polarised): 71 s on 16 vCPUs (Intel Xeon)."]}}